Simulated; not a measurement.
{"formula": "Dy(IO3)3", "space_group": "P2_1/c", "property": "point defect", "of": {"defect": "O vacancy", "site": ["O", "4e", 0.2217, 0.2119, 0.8234]}, "method": {"name": "DD-RSH-CAM supercell at one k-point, with the atoms held where r²SCAN left them after a search in PBEsol, and corrected for its size", "program": "VASP 6.6.1, with our DFT code for the band gap and the permittivities, and pydefect 0.10.1 for the correction", "known_error": "Seven anion vacancies' levels were 0.2 eV from measured ones on average."}, "notes": ["Charges from +2 to 0 were calculated, in a supercell of 104 atoms whose images lie 11.1 Å apart. There, at one mean-value k-point, away from Γ, VASP relaxed seven defect structures with PBEsol, and then, with r²SCAN, the best at each charge that the defect held. A relaxation stops, often at its first step in the second functional, once it is predicted to gain under 4 meV more in the first or 8 meV in the second, and that gain is counted. One that runs out of steps may have up to 50 meV left. The size correction (after Kumagai and Oba) uses a static permittivity of 8.3 to 9.8 by axis. Of three sites it is on the one that is lowest at a charge of +2, by 0.05 and 0.19 eV in PBEsol. Its other charges were started only there, and on another site its levels may differ. Of the nine sites that O has, only three were calculated.", "VASP then ran DD-RSH-CAM on three of the defect's structures and on the perfect cell, with the atoms held. Those are the states that were stable in r²SCAN or might become so, and the hybrid hasn't tested any other charge. The valence-band top is the perfect cell's highest level, moved by r²SCAN's step from its k-point to the true top, and the gap of 6.3 eV is DD-RSH-CAM's by our DFT code. These values leave out spin–orbit coupling, which narrows the ground state's gap by 0.05 eV. The 4f electrons of Dy are held in the core, so any band edge, level or trapping that they would bring is left out. DD-RSH-CAM's share of exact exchange falls from 100% at short range to 27% at long range, which is the inverse of the crystal's electronic permittivity, and is half way between at 0.4 Å.", "Only the nearest neighbours are listed, so longer bonds may be left out.", "In our tests on nine oxides of Zn, Cd or main-group metals, DD-RSH-CAM's gap was always wider than the measured one, by 0.7 eV on average. So this gap may be too wide, and levels may lie nearer one edge or both than is given.", "The remaining notes are on the crystal's structure and ground state.", "Dy is calculated as trivalent, with its 4f electrons held in the core, so their moment and levels are left out. Its PAW file is pslibrary's, regenerated with an added f projector that was set by agreement with VASP.", "The gap in r²SCAN is usually too narrow, but the 4f levels that are left out, above all Pr's and Tb's, can really lie inside a wide gap, and make the real one narrower still.", "The ground state's values with spin–orbit coupling are our DFT code's without it, plus the changes that VASP finds in r²SCAN, since our DFT code can't add it with our PAW files that hold 4f electrons in the core."], "caution": "Some of these results are doubtful; see the notes after them.", "structure": {"cell": {"a": 7.072, "b": 8.544, "c": 13.354, "beta": 99.3}, "sites": [["Dy", "4e", 0.17, 0.2426, 0.1452], ["I", "4e", 0.1641, 0.704, 0.1107], ["I", "4e", 0.2683, 0.025, 0.8894], ["I", "4e", 0.3298, 0.5448, 0.8558], ["O", "4e", 0.0206, 0.5268, 0.3893], ["O", "4e", 0.0313, 0.167, 0.4915], ["O", "4e", 0.1503, 0.6971, 0.8233], ["O", "4e", 0.1489, 0.5236, 0.1807], ["O", "4e", 0.2217, 0.2119, 0.8234], ["O", "4e", 0.3221, 0.0847, 0.0201], ["O", "4e", 0.3369, 0.0307, 0.2296], ["O", "4e", 0.3664, 0.6633, 0.0474], ["O", "4e", 0.4675, 0.1716, 0.6399]], "relaxed_in": "r²SCAN", "starting_structure": "a calculated one from the Materials Project"}, "values": {"host_band_gap_eV": 6.32, "stable_charges": [2, 1, 0], "further_charges_may_be_stable": true, "transition_levels": [{"charges": "+2/+1", "above_valence_band_eV": 2.56, "below_conduction_band_eV": 3.76}, {"charges": "+1/0", "above_valence_band_eV": 2.99, "below_conduction_band_eV": 3.33}]}, "ground_state": {"method": "r²SCAN", "program": "our DFT code", "energy_above_hull_meV_per_atom": 0, "magnetic_order_without_4f_moments": "none"}, "notes_on_the_results": {"notes": ["As the Fermi level rises through the gap, the defect's charge goes from +2 to +1, then 0. (+2/+1) lies 2.56 eV above the valence-band top and 3.76 eV below the conduction-band bottom. (+1/0) lies 2.99 eV above the valence-band top and 3.33 eV below the conduction-band bottom. No negative state was found to be stable in the gap.", "Counting from the valence-band top, the study from r²SCAN's energies, in HSE06's gap of 4.9 eV, has (+2/+1) at 1.65 eV; (+1/0) at 2.07 eV. That puts (+2/+1) 3.25 eV and (+1/0) 2.83 eV below HSE06's conduction-band bottom.", "At a charge of +2, one I atom nearby moves 1.0 Å away from the site, and then has 3 O at 1.78 to 1.94 Å. At a charge of +1, with one unpaired electron and 93% of the atoms' spin on one I and two O, one O atom nearby moves 1.0 Å, to lie between two empty sites, and then has 1 I at 1.81 Å and 1 Dy at 2.27 Å, while one other O atom moves 0.6 Å. At a charge of 0, its nearest I (at first 1.83 Å away) moves about 0.3 Å outwards.", "At a charge of +2, DD-RSH-CAM leaves a force of 1.4 eV/Å, net of any in the perfect cell, on an atom, so that state might gain up to some tenths of an eV by relaxing.", "No run was made at a negative charge, since the search stops where PBEsol shows no level of the defect's own for more electrons, so such a state isn't ruled out.", "Another form of this crystal is 5 meV per atom lower, so this one may be unstable to a distortion that this supercell can't hold."]}, "run_times": {"this_property": ["Our DFT code, r²SCAN DFPT permittivity and Born charges with their ground state (52 atoms, 18 k-points, 32-point k-mesh for the field's response in a reduced basis): 13 min on 16 vCPUs (AMD EPYC).", "Our DFT code, RPA@r²SCAN dielectric matrix at one q-point with its ground state (52 atoms, 2 k-points, 3,322 empty bands, 100 eV screening cutoff): 7.1 min on 16 vCPUs (Intel Xeon).", "Our DFT code, DD-RSH-CAM single point (52 atoms, 12 k-points): 9.6 min on 32 vCPUs (Intel Xeon).", "Our DFT code, DD-RSH-CAM's screened stand-in single point with band energies (52 atoms, 12 k-points, bands at 3 k-points): 11 min on 32 vCPUs (Intel Xeon).", "Our DFT code, r²SCAN single point (52 atoms, 18 k-points): 11 s on 16 vCPUs (AMD EPYC).", "Our DFT code, HSE06 single point with band energies (52 atoms, 12 k-points, bands at 3 k-points): 6.0 min on 32 vCPUs (AMD EPYC).", "Our DFT code, r²SCAN single point with band energies (52 atoms, 24 k-points, bands at 4 k-points): 29 s on 16 vCPUs (AMD EPYC).", "Our DFT code, r²SCAN DFPT Γ-point phonons, permittivity and Born charges with their ground state (52 atoms, 18 k-points, 32-point k-mesh for the field's response in a reduced basis): 1.8 h on 16 vCPUs (AMD EPYC).", "pydefect, finite-size charge corrections, 10 runs: 2 to 3 s each on 4 vCPUs, summing to 26 s.", "Its runs, timed or not, include those on the perfect crystal, and the semilocal search for the defect's structures."]}}